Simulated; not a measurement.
{"formula": "LiGaCl4", "space_group": "P2_1/c", "property": "large polarons", "method": {"name": "r²SCAN, by Fröhlich's model and Feynman's solution of it, from the band masses, the Born charges and the vibrations at Γ", "program": "dft", "known_error": "In our tests on six simple semiconductors and halides, the electrons' coupling lay within 20% of the value that follows from measurements in five (listed by Devreese, arXiv:cond-mat/0004497) and was half of it in CuCl (whose measured phonon we took from memory), and holes, edges of d or f bands and compounds of Pb, Bi or Po weren't tested."}, "notes": ["Masses are in electron masses, at the polar phonons' energy from each band edge, and α is the Fröhlich coupling. The model leaves out short-range forces, which can trap a carrier whatever its α.", "The remaining notes are on the crystal's structure and ground state.", "The gap of a halide in r²SCAN is typically 25 to 35% too narrow, by our tests."], "structure": {"cell": {"a": 7.026, "b": 6.546, "c": 12.919, "beta": 92.95}, "sites": [["Li", "4e", 0.1488, 0.019, 0.3683], ["Ga", "4e", 0.2987, 0.1734, 0.6021], ["Cl", "4e", 0.0699, 0.1894, 0.1903], ["Cl", "4e", 0.1871, 0.6358, 0.0674], ["Cl", "4e", 0.3096, 0.1819, 0.9509], ["Cl", "4e", 0.432, 0.6767, 0.8086]], "relaxed_in": "r²SCAN", "starting_structure": "a calculated one from the Materials Project"}, "values": {"electron_frohlich_coupling": 3.58, "electron_polaron_binding_meV": 121, "electron_polaron_mass_m_e": 1.6, "hole_frohlich_coupling": 9.07, "hole_polaron_binding_meV": null, "hole_polaron_mass_m_e": null, "mean_longitudinal_polar_phonon_meV": 32}, "ground_state": {"method": "r²SCAN", "program": "dft", "energy_above_hull_meV_per_atom": 0, "magnetic_order": "none"}, "notes_on_the_results": {"notes": ["ε∞ is 2.66 and ε₀ is 5.78, and 1/ε∞ − 1/ε₀, as a mean over directions, is 0.202. The longitudinal polar modes that screen most lie between 20 and 51 meV.", "Electrons, at Γ: the conductivity mass is 0.71, and α uses ⟨√m⟩² = 0.70. Summed over the polar modes, α is 3.58, and with a mean phonon of 32 meV the length √(ħ/2mω) is 13.0 Å. The polaron is bound by 121 meV, and its mass is 1.6.", "Holes, at Γ: the conductivity mass is 5.2, and α uses ⟨√m⟩² = 4.4. Summed over the polar modes, α is 9.07, and with a mean phonon of 32 meV the length √(ħ/2mω) is 5.2 Å. The polaron is bound by 371 meV, and its mass is 500. With the band's anisotropy, the coupling adds to the polaron's mass, to first order, as α = 11.55 would in a round band. By direction and band, the masses run from about 1.1 to 17 or more, so one mass stands for them only roughly. The polaron's binding and mass count as no value, since so strongly coupled a carrier may well trap itself and hop, which a large polaron's model doesn't describe.", "Each band within 0.12 eV of an edge is calculated out to 0.4 Å⁻¹ from it, and interpolated smoothly between the calculated directions. The conductivity mass is from the carriers' mean squared speed in those bands, by Boltzmann's weights. Their kT is set to two fifths of the phonons' energy, so that a parabolic band's current would be carried at that energy.", "For the coupling and the range of masses, a band is taken as a parabola in each direction, which understates α and the polaron's mass where it flattens further out. Where it doesn't reach the phonons' energy, the parabola is fitted where it comes nearest to that, and is rough. In the coupling, a split-off band counts by its Boltzmann factor at 300 K, or is left out if it's over 0.04 eV away and flat in some direction. A polaron's mass is the conductivity mass times the factor that Feynman's whole solution gives for the ellipsoid that best fits its band."]}, "run_times": {"this_property": ["r²SCAN DFPT Γ-point phonons, permittivity and Born charges with their ground state (24 atoms, 18 k-points, further k-points of its own for the field's response): 62 s on 16 vCPUs (AMD EPYC).", "r²SCAN single point with band energies (24 atoms, 18 k-points, bands at 105 k-points): 26 s on 16 vCPUs (AMD EPYC).", "Together these used 23 vCPU-minutes."]}}